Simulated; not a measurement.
{"formula": "La3Pt3Ga8", "space_group": "C2/m", "property": "Bader charges", "method": {"name": "r²SCAN, with Bader's analysis of the density", "program": "our DFT code", "known_error": "In our tests on over 100 crystals, our DFT code's and VASP's mean charges of an element differed by 0.01 e in the median, and by about 0.3 e at most, in perchlorates, where our DFT code's match a calculation with all the electrons."}, "notes": ["Sites are numbered by element in the order of the structure's list, and are given only where an element's atoms differ by 0.05 e or more.", "A Bader charge is not an oxidation state: in a salt it's usually smaller, and in an alloy it also counts how the atoms share the space.", "Our own script averages the atoms' charges, and gives any maximum of the density on a bond between two like atoms of a non-metal or metalloid to those atoms.", "Electrons between the atoms, as in an electride, count as an atom's unless the density has a maximum there.", "The values leave out spin–orbit coupling."], "values": {"mean_charges_e": {"La": 1.48, "Pt": -1.43, "Ga": -0.02}, "charges_of_unlike_sites_e": {"La1": 1.58, "La2": 1.43, "Pt1": -1.32, "Pt2": -1.49, "Ga1": -0.29, "Ga2": 0.25, "Ga3": -0.3, "Ga4": 0.27}, "mean_basin_volumes_Å3": {"La": 21.0, "Pt": 24.8, "Ga": 17.1}}, "structure": {"cell": {"a": 16.111, "b": 4.488, "c": 9.088, "beta": 123.42}, "sites": [["La", "2a", 0, 0, 0], ["La", "4i", 0.29, 0, 0.3016], ["Pt", "2c", 0, 0, 0.5], ["Pt", "4i", 0.3514, 0, 0.9974], ["Ga", "4i", 0.1365, 0, 0.4247], ["Ga", "4i", 0.1556, 0, 0.8738], ["Ga", "4i", 0.3471, 0, 0.7132], ["Ga", "4i", 0.4942, 0, 0.3203]], "relaxed_in": "r²SCAN", "starting_structure": "a calculated one from the Alexandria database"}, "ground_state": {"method": "r²SCAN", "program": "our DFT code", "energy_above_hull_meV_per_atom": 91, "magnetic_order": "none"}, "run_times": {"this_property": ["Our DFT code, r²SCAN single point with Bader charges (14 atoms, 324 k-points): 30 s on 16 vCPUs (Intel Xeon)."]}}